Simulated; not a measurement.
{"formula": "Li3TaO4", "space_group": "C2/m", "property": "electronic permittivity and Born charges", "method": {"name": "HSE06 perturbation theory, with the ions held, on the structure from r²SCAN", "program": "dft", "known_error": "In our tests of HSE06 on 19 crystals without moments, the electronic permittivity was typically 2% from the measured one, and at worst 35% too low."}, "notes": ["The indices and the reflectance, at normal incidence, hold well below the gap and above the vibrations, and the polarisability is by Clausius and Mossotti's relation. A single permittivity is a mean over directions, and the single index and the reflectance follow from the mean electronic permittivity. The principal indices are listed lowest first, and the birefringence is their spread.", "Tensors have x along a and y in the plane of a and b, and a Born tensor is that of the atom at its site's listed position, with a row for each direction of the field. An element's sites are numbered in the structure's order.", "The structure's stability wasn't tested in HSE06.", "The values leave out spin–orbit coupling.", "The remaining notes are on the crystal's structure and ground state.", "In a wide-gap oxide of Ti, V, Nb, Ta, Mo or W, the gap in r²SCAN is typically 0 to 15% below the measured edge of absorption, by our tests."], "caution": "The crystal's structure or ground state is in some doubt; see the notes after the results.", "values": {"electronic_permittivity": 3.57, "refractive_index": 1.89, "principal_refractive_indices": [1.742, 1.92, 2.0], "birefringence": 0.258, "reflectance_below_the_gap": 0.095, "electronic_polarisability_Å3_per_formula_unit": 8.22, "electronic_permittivity_tensor": [[3.11, 0, 0.21], [0, 4.0, 0], [0.21, 0, 3.61]], "born_charges_e": [{"site": "Li1", "mean": 1.02, "tensor": [[0.7, 0, -0.24], [0, 1.02, 0], [-0.41, 0, 1.35]]}, {"site": "Li2", "mean": 1.18, "tensor": [[1.41, 0, 0.1], [0, 1.03, 0], [0.24, 0, 1.12]]}, {"site": "Ta", "mean": 5.7, "tensor": [[3.9, 0, 0.77], [0, 7.6, 0], [0.69, 0, 5.6]]}, {"site": "O1", "mean": -2.38, "tensor": [[-1.98, 0, 0.27], [0, -3.65, 0], [0.35, 0, -1.5]]}, {"site": "O2", "mean": -2.17, "tensor": [[-1.73, 0, -0.64], [0, -1.69, 0], [-0.73, 0, -3.09]]}]}, "structure": {"cell": {"a": 9.82, "b": 3.041, "c": 5.113, "beta": 102.5}, "sites": [["Li", "2a", 0, 0, 0], ["Li", "4i", 0.2486, 0, 0.7925], ["Ta", "2d", 0, 0.5, 0.5], ["O", "4i", 0.1119, 0, 0.3907], ["O", "4i", 0.38, 0, 0.1451]], "relaxed_in": "r²SCAN", "starting_structure": "a calculated one from the Open Quantum Materials Database"}, "ground_state": {"method": "r²SCAN", "program": "dft", "energy_above_hull_meV_per_atom": 60, "magnetic_order": "none"}, "notes_on_the_results": {"notes": ["The remaining notes are on the crystal's structure and ground state.", "The crystal lies 60 meV per atom above another structure of this formula, a measured one (COD 2202041) in space group C2/c."]}, "run_times": {"this_property": ["HSE06 single point (8 atoms, 36 k-points): 8 s on 16 vCPUs (Intel Xeon).", "HSE06 DFPT permittivity and Born charges with their ground state (8 atoms, 36 k-points, further k-points of its own for the field's response): 18 s on 16 vCPUs (Intel Xeon).", "Together these used 6.9 vCPU-minutes."]}}